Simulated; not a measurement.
{"formula": "ThAu2Hg", "space_group": "Fm-3m", "property": "plasma frequency and Fermi velocity", "method": {"name": "r²SCAN", "program": "The DFT code and BoltzTraP2 26.3.1", "known_error": "In our tests on 28 metals, its plasma frequencies missed the measured ones by 13% in the median and were mostly too high, most of all in the magnets Fe and FeSn, at 1.7 and 2.6 times the measured."}, "notes": ["BoltzTraP2 interpolated the bands from 1240 irreducible k-points. The sums over the Fermi surface are at 300 K, without spin–orbit coupling. The plasma frequency is Drude's, unscreened. All electrons are taken to have one mean free path λ, which isn't calculated. Correlations that make electrons heavier are left out."], "values": {"plasma_frequency_eV": 6.15, "rms_fermi_velocity_1e5_m_per_s": 8.0, "resistivity_times_mean_free_path_1e-16_ohm_m2": 10.9}, "structure": {"cell": {"a": 7.12}, "sites": [["Th", "4a", 0, 0, 0], ["Au", "8c", 0.25, 0.25, 0.25], ["Hg", "4b", 0.5, 0.5, 0.5]], "relaxed_in": "r²SCAN", "starting_structure": "a calculated one from the Alexandria database"}, "ground_state": {"method": "r²SCAN", "program": "dft", "energy_above_hull_meV_per_atom": 10, "magnetic_order": "none"}, "notes_on_the_results": {"notes": ["On their own k-mesh, these sums have 0.51 states per eV and atom at the Fermi level.", "The remaining notes are on the crystal's structure and ground state.", "The crystal lies 10 meV per atom above another structure of this formula, one from our own calculations in space group Cmcm."]}, "run_times": {"this_property": ["r²SCAN single point with band energies, 8 runs (4 atoms, 8×8×8 k-mesh): from 8 s (bands at 35 k-points) to 14 s (bands at 320 k-points) on 4 vCPUs (Intel Xeon), summing to 94 s.", "r²SCAN single point with band energies (4 atoms, 8×8×8 k-mesh, bands at 1,240 k-points): 10 s on 16 vCPUs (AMD EPYC).", "BoltzTraP2, band interpolation and Boltzmann transport, 5 runs (4 atoms, 3 bands): from 8 s (84 irreducible k-points) to 21 s (1,240 irreducible k-points) on 4 vCPUs (AMD EPYC), summing to 67 s.", "Together these used 13 vCPU-minutes."]}}